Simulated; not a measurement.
{"material": "amorphous SiO₂/largely crystalline HfO₂ with an oxide layer of 50% In and 50% Sr", "family": "dipole layers between amorphous silica and largely crystalline hafnia", "design": {"dopant": "Sr", "codopant": "In", "share": 50}, "added_cations_1e14_per_cm2": {"In": 3.63, "Sr": 3.63}, "method": "Learned potentials made this structure. NEP89 quenched the two films, and PET-MAD relaxed them, and then, with every mass set to 25 u, melted the middle of the stack at 5000 K, held it at 3200 K for 4.5 ps, cooled it to 1400 K in 9 ps and then to 100 K, and relaxed it. r²SCAN at 500 eV (PAW, Γ point, dipole correction) then relaxed it for up to 12 steps, towards 0.12 eV/Å. Atoms tagged 0 stayed where the potentials put them, and those tagged 2 moved as one body. The undoped stacks' and crystalline oxides' values were calculated beforehand in the DFT code, with the same PAW files. A threshold shift is the vacuum step of a blank, which is the same stack with a layer of HfO₂, less this stack's.", "check_against_measurements": "This method missed its check: for six elements, differences between mean shifts were 0.32 V off, where 0.25 was allowed and predicting no change gives 0.44. That supports a large change's direction, and not its size. The other quantities are unchecked. No measured shift was compared for In. Measured with Sr alone, in other stacks: the most negative of five caps of unknown dose (Kirsch et al., Applied Physics Letters, 2008), whose shifts were 0.25 to 0.6 V in size (Sivasubramani et al., VLSI Symposium 2007).", "limits": "There is no silicon channel, gate metal or fixed charge, and the layer was put at the interface by hand. The potentials have no explicit long-range electrostatics. PET-MAD's energies favour large dipoles more than r²SCAN's do, so it probably exaggerates differences between layers. The slab's free faces can set its gap. The melt's height is fixed by an assumed volume for each oxide, which the added thickness mostly repeats.", "note": "This is one small glass. Its step scatters from glass to glass by 0.6 to 1.2 V, depending on the layer, so only the mean of many is a prediction. A state's shares are as the DFT code divides it among the atoms, and another division would give other shares.", "zero_of_the_shifts": "The blank only adds HfO₂ to HfO₂, which should shift nothing, yet its vacuum step lies 0.26 ± 0.05 V from that of the stack with no layer, for an unknown cause. So the zero of these shifts is unsure by about that much, and those from the blank were mostly more negative than the measured ones.", "threshold_shift_of_all_cells_V": {"mean": -0.814, "standard_error": 0.07, "cells": 127, "mean_from_the_stack_with_no_layer": -0.549}, "r2SCAN": {"vacuum_step_hafnia_less_silica_eV": -0.689, "slab_gap_eV": 3.329, "highest_filled_state_shares": {"O": 0.95, "Si": 0.01, "Hf": 0.0, "Sr": 0.02, "In": 0.02}, "lowest_empty_state_shares": {"O": 0.58, "Si": 0.04, "Hf": 0.06, "Sr": 0.14, "In": 0.18}, "threshold_shift_V": -1.166, "largest_force_left_eV_per_angstrom": 0.352, "dopants": {"In": {"effective_coordination_number": 4.67, "oxygen_bond_angstrom": 2.107, "share_of_its_oxygens_on_Si": 0.41, "share_of_its_oxygens_on_Hf": 0.59}, "Sr": {"effective_coordination_number": 4.13, "oxygen_bond_angstrom": 2.457, "share_of_its_oxygens_on_Si": 0.64, "share_of_its_oxygens_on_Hf": 0.29}}, "Si_O_Si_bridges": 41, "oxygens_on_one_Si": 14, "O_O_bonds": 0}, "structure_from_the_learned_potentials": {"cell_angstrom": [10.5, 10.5, 29.0], "elements": "O O O O O O O O O O Si O O Si O Si O Si Si Si O O Si O Si Si O O O O O O O O O Si Si Si Si O O O O Si Si Si Si O O O O O O Si O Si Si Si O Si Si O O O Si O O O O O O O Hf O O Hf O O O Hf Hf O Hf O Hf Hf Hf Hf O Hf O O Hf O O O Hf Hf Hf O O O O O O O O O O O O Hf Hf O Hf Hf O O O Hf O O Hf O O O O O Hf O O O O O O Hf O O Hf O O O O Hf O O Sr O In O O O O O Sr Sr O Sr In In In O", "tags": "000000101001100110010111001110000001011111110011010100101011101010111111111211222211112211212122112222211112221211221211111121212122122122112222111111111111111111", "positions_angstrom": [[5.554, 1.892, 6.157], [6.562, 4.452, 5.649], [10.26, 9.547, 7.594], [0.335, 1.472, 8.713], [4.855, 10.169, 7.521], [3.696, 0.195, 5.181], [8.806, 5.084, 11.605], [0.95, 10.071, 5.268], [7.699, 8.088, 14.104], [6.982, 8.707, 7.622], [5.445, 3.518, 6.451], [10.104, 8.678, 14.782], [4.309, 0.523, 11.632], [2.313, 3.588, 6.085], [0.058, 5.784, 7.86], [3.229, 7.314, 9.24], [4.152, 3.104, 11.013], [0.138, 5.9, 6.246], [1.889, 1.726, 8.317], [5.3, 4.179, 11.385], [4.656, 7.613, 8.427], [2.489, 5.785, 9.323], [1.286, 3.096, 17.967], [8.05, 3.784, 9.512], [2.177, 0.62, 5.641], [10.296, 10.442, 8.923], [6.697, 3.45, 11.862], [1.866, 1.434, 11.695], [8.892, 2.298, 11.515], [8.821, 9.131, 5.564], [3.919, 3.954, 5.993], [5.776, 3.847, 8.041], [0.394, 7.495, 5.896], [2.238, 0.575, 7.249], [6.264, 9.827, 5.381], [6.921, 8.869, 11.188], [7.304, 8.705, 6.009], [3.408, 1.658, 11.001], [1.01, 6.48, 8.985], [1.782, 9.421, 12.532], [8.901, 0.192, 9.728], [8.06, 7.69, 10.888], [4.729, 4.882, 12.737], [3.76, 4.124, 14.036], [7.601, 5.665, 6.091], [6.919, 4.729, 8.845], [8.792, 0.664, 11.291], [5.855, 8.335, 12.247], [7.612, 5.646, 7.714], [1.814, 7.847, 8.492], [9.173, 5.46, 5.645], [10.102, 0.279, 12.182], [2.057, 3.175, 7.632], [10.387, 9.056, 6.052], [0.841, 9.888, 10.072], [5.102, 0.3, 6.037], [9.274, 6.661, 11.318], [5.566, 8.991, 8.387], [2.242, 3.978, 13.605], [1.075, 10.472, 11.565], [8.122, 3.681, 11.126], [7.103, 7.134, 5.554], [5.934, 5.156, 10.166], [1.957, 2.213, 5.218], [9.176, 7.48, 14.22], [1.336, 4.87, 5.735], [6.081, 9.342, 9.876], [9.813, 7.156, 12.753], [5.606, 0.388, 15.439], [10.475, 6.668, 10.241], [2.985, 1.501, 9.453], [7.569, 10.265, 11.834], [4.954, 8.087, 18.305], [8.367, 4.606, 20.085], [8.77, 7.228, 20.067], [1.415, 7.282, 22.287], [1.388, 6.742, 15.23], [9.569, 4.8, 17.884], [8.415, 5.916, 23.763], [10.166, 4.617, 23.392], [4.918, 2.033, 22.29], [4.918, 5.913, 23.759], [10.097, 5.828, 19.631], [5.126, 7.8, 16.386], [1.605, 8.834, 14.553], [8.158, 8.468, 18.504], [6.664, 9.866, 23.389], [6.668, 4.62, 23.39], [4.682, 4.442, 19.684], [8.444, 3.243, 18.579], [6.664, 8.393, 21.997], [1.382, 1.856, 20.26], [1.414, 2.031, 22.291], [10.36, 2.22, 18.203], [1.414, 8.722, 23.812], [8.413, 0.664, 23.766], [6.816, 0.712, 19.613], [10.295, 0.587, 19.679], [10.163, 9.867, 23.39], [3.166, 3.142, 22.005], [10.166, 3.143, 22.004], [8.412, 8.722, 23.809], [4.919, 3.473, 23.816], [3.1, 6.855, 18.109], [1.44, 9.849, 19.97], [2.189, 8.888, 16.501], [0.065, 7.09, 17.893], [4.912, 0.664, 23.762], [10.166, 8.393, 22.0], [3.165, 8.394, 22.0], [8.549, 9.961, 19.784], [8.415, 7.281, 22.284], [3.125, 5.584, 19.737], [3.512, 8.241, 14.073], [4.914, 7.281, 22.285], [3.166, 4.617, 23.392], [6.332, 9.474, 18.752], [1.416, 5.912, 23.76], [4.806, 7.0, 20.112], [6.459, 5.38, 19.607], [1.393, 6.966, 20.123], [4.925, 1.444, 20.067], [1.589, 8.509, 18.437], [8.292, 9.162, 16.687], [8.416, 3.474, 23.816], [8.496, 1.917, 20.194], [10.163, 5.864, 21.804], [8.598, 1.097, 15.024], [8.416, 2.03, 22.291], [2.527, 2.0, 17.986], [1.415, 3.471, 23.819], [3.158, 0.615, 21.805], [6.812, 4.193, 18.009], [3.165, 5.866, 21.805], [10.161, 0.615, 21.806], [3.034, 0.776, 19.684], [4.915, 8.721, 23.813], [6.662, 0.615, 21.805], [0.142, 5.675, 16.369], [1.104, 3.834, 16.495], [1.412, 0.662, 23.764], [6.667, 5.865, 21.802], [6.668, 3.144, 22.002], [3.164, 9.868, 23.39], [1.226, 0.357, 14.955], [0.039, 9.881, 17.983], [6.534, 2.551, 15.709], [3.549, 9.6, 18.628], [3.925, 9.088, 12.164], [7.323, 1.621, 17.936], [6.758, 6.968, 18.387], [9.167, 6.1, 15.105], [3.38, 7.85, 10.701], [4.192, 5.232, 15.174], [0.55, 2.425, 13.719], [3.441, 0.875, 15.93], [1.514, 4.381, 19.048], [5.713, 6.803, 14.064], [9.937, 10.498, 16.107], [3.325, 6.904, 15.928], [7.22, 9.885, 15.034], [4.423, 2.755, 14.561]]}, "structure_after_r2SCAN": {"cell_angstrom": [10.5, 10.5, 29.0], "elements": "O O O O O O O O O O Si O O Si O Si O Si Si Si O O Si O Si Si O O O O O O O O O Si Si Si Si O O O O Si Si Si Si O O O O O O Si O Si Si Si O Si Si O O O Si O O O O O O O Hf O O Hf O O O Hf Hf O Hf O Hf Hf Hf Hf O Hf O O Hf O O O Hf Hf Hf O O O O O O O O O O O O Hf Hf O Hf Hf O O O Hf O O Hf O O O O O Hf O O O O O O Hf O O Hf O O O O Hf O O Sr O In O O O O O Sr Sr O Sr In In In O", "tags": "000000101001100110010111001110000001011111110011010100101011101010111111111211222211112211212122112222211112221211221211111121212122122122112222111111111111111111", "positions_angstrom": [[5.554, 1.892, 6.157], [6.562, 4.452, 5.649], [10.26, 9.547, 7.594], [0.335, 1.472, 8.713], [4.855, 10.169, 7.521], [3.696, 0.195, 5.181], [8.824, 5.141, 11.687], [0.95, 10.071, 5.268], [8.01, 8.345, 14.271], [6.982, 8.707, 7.622], [5.445, 3.518, 6.451], [10.505, 9.029, 14.663], [4.394, 0.62, 11.576], [2.313, 3.588, 6.085], [0.058, 5.784, 7.86], [3.242, 7.323, 9.262], [4.155, 3.204, 11.008], [0.138, 5.9, 6.246], [1.889, 1.726, 8.317], [5.302, 4.289, 11.348], [4.656, 7.613, 8.427], [2.524, 5.782, 9.342], [2.028, 3.742, 18.176], [8.073, 3.842, 9.543], [2.177, 0.62, 5.641], [10.296, 10.442, 8.923], [6.687, 3.562, 11.854], [1.914, 1.525, 11.633], [8.878, 2.338, 11.521], [8.821, 9.131, 5.564], [3.919, 3.954, 5.993], [5.776, 3.847, 8.041], [0.394, 7.495, 5.896], [2.238, 0.575, 7.249], [6.264, 9.827, 5.381], [7.021, 8.874, 11.157], [7.304, 8.705, 6.009], [3.462, 1.733, 10.956], [1.041, 6.454, 8.986], [1.944, 9.56, 12.528], [8.917, 0.211, 9.734], [8.173, 7.72, 10.836], [4.763, 5.132, 12.616], [4.127, 4.511, 14.122], [7.601, 5.665, 6.091], [6.919, 4.729, 8.845], [8.833, 0.697, 11.302], [6.002, 8.254, 12.217], [7.612, 5.646, 7.714], [1.823, 7.835, 8.506], [9.173, 5.46, 5.645], [10.178, 0.358, 12.157], [2.057, 3.175, 7.632], [10.387, 9.056, 6.052], [0.873, 9.911, 10.067], [5.102, 0.3, 6.037], [9.361, 6.705, 11.353], [5.566, 8.991, 8.387], [2.678, 3.849, 13.952], [1.151, 10.528, 11.546], [8.131, 3.74, 11.159], [7.103, 7.134, 5.554], [5.937, 5.224, 10.113], [1.957, 2.213, 5.218], [9.529, 7.803, 14.278], [1.336, 4.87, 5.735], [6.108, 9.334, 9.878], [9.892, 7.272, 12.758], [5.904, 0.822, 15.892], [10.548, 6.598, 10.274], [3.034, 1.544, 9.413], [7.624, 10.271, 11.818], [5.681, 8.718, 18.409], [9.111, 5.24, 20.229], [9.518, 7.862, 20.189], [2.159, 7.958, 22.395], [1.986, 7.344, 15.354], [10.272, 5.415, 18.03], [9.159, 6.592, 23.87], [10.909, 5.293, 23.499], [5.661, 2.708, 22.398], [5.661, 6.589, 23.867], [10.849, 6.448, 19.756], [5.884, 8.366, 16.409], [2.009, 9.343, 14.649], [8.923, 9.126, 18.694], [7.407, 10.541, 23.497], [7.412, 5.296, 23.498], [5.401, 5.132, 19.818], [9.165, 3.878, 18.714], [7.408, 9.069, 22.105], [2.12, 2.489, 20.363], [2.158, 2.707, 22.399], [11.102, 2.859, 18.352], [2.158, 9.398, 23.92], [9.157, 1.34, 23.874], [7.534, 1.334, 19.748], [10.968, 1.23, 19.779], [10.907, 10.543, 23.498], [3.91, 3.818, 22.113], [10.909, 3.819, 22.111], [9.156, 9.398, 23.917], [5.662, 4.149, 23.924], [3.841, 7.488, 18.142], [2.106, 10.533, 19.96], [2.734, 9.541, 16.583], [0.81, 7.651, 18.001], [5.656, 1.339, 23.87], [10.909, 9.068, 22.108], [3.909, 9.07, 22.108], [9.231, 10.599, 20.024], [9.158, 7.957, 22.392], [3.856, 6.28, 19.838], [3.938, 8.921, 14.156], [5.658, 7.957, 22.393], [3.91, 5.293, 23.5], [7.06, 10.109, 18.86], [2.16, 6.588, 23.868], [5.504, 7.699, 20.214], [7.204, 6.02, 19.738], [2.137, 7.641, 20.228], [5.655, 2.086, 20.163], [2.257, 9.132, 18.503], [8.795, 9.472, 16.752], [9.16, 4.15, 23.924], [9.208, 2.573, 20.323], [10.906, 6.54, 21.912], [8.908, 1.414, 15.023], [9.159, 2.706, 22.399], [3.261, 2.638, 18.095], [2.158, 4.146, 23.927], [3.902, 1.291, 21.913], [7.509, 4.777, 18.181], [3.909, 6.542, 21.913], [10.905, 1.29, 21.914], [3.77, 1.406, 19.759], [5.659, 9.397, 23.921], [7.406, 1.291, 21.913], [0.802, 6.236, 16.481], [1.888, 4.527, 16.736], [2.156, 1.338, 23.872], [7.411, 6.541, 21.91], [7.412, 3.82, 22.11], [3.908, 10.544, 23.498], [1.505, 0.817, 14.969], [0.438, 10.362, 18.104], [7.136, 2.805, 15.952], [4.251, 10.159, 18.791], [4.11, 9.156, 12.1], [8.182, 2.154, 18.063], [7.487, 7.605, 18.545], [9.747, 6.479, 15.228], [3.411, 7.897, 10.709], [4.416, 5.867, 15.0], [0.669, 2.613, 13.596], [3.759, 1.716, 15.75], [2.232, 5.02, 19.272], [6.385, 6.655, 13.911], [10.232, 10.864, 16.122], [3.997, 7.642, 15.944], [7.244, 9.935, 15.449], [5.18, 3.443, 14.697]]}, "run_times": ["melt and quench of 2 cells with the learned potential PET-MAD, 64 runs (162 atoms): 3,182 to 5,678 s each on 4 vCPUs (AMD EPYC, Intel Xeon).", "r²SCAN relaxation, 128 runs (162 atoms): 132 to 921 s each on 16 vCPUs (AMD EPYC, Intel Xeon).", "HSE06 single point, 4 runs (162 atoms): 503 to 770 s each on 16 vCPUs (AMD EPYC)."]}